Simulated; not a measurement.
{"formula": "TiTa4Mo", "space_group": "C2/m", "property": "Bader charges", "method": {"name": "r²SCAN, with Bader's analysis of the density", "program": "our DFT code", "known_error": "In our tests on over 100 crystals, our DFT code's and VASP's mean charges of an element differed by 0.01 e in the median, and by about 0.3 e at most, in perchlorates, where our DFT code's match a calculation with all the electrons."}, "notes": ["Sites are numbered by element in the order of the structure's list, and are given only where an element's atoms differ by 0.05 e or more.", "A Bader charge is not an oxidation state: in a salt it's usually smaller, and in an alloy it also counts how the atoms share the space.", "Our own script averages the atoms' charges, and gives any maximum of the density on a bond between two like atoms of a non-metal or metalloid to those atoms.", "Electrons between the atoms, as in an electride, count as an atom's unless the density has a maximum there.", "The values leave out spin–orbit coupling."], "values": {"mean_charges_e": {"Ti": 1.0, "Ta": -0.07, "Mo": -0.73}, "charges_of_unlike_sites_e": {"Ta1": -0.11, "Ta2": -0.03}, "mean_basin_volumes_Å3": {"Ti": 11.3, "Ta": 18.7, "Mo": 18.5}}, "structure": {"cell": {"a": 10.3, "b": 3.224, "c": 6.623, "beta": 108.27}, "sites": [["Ti", "2a", 0, 0, 0], ["Ta", "4i", 0.3324, 0, 0.1736], ["Ta", "4i", 0.3426, 0, 0.6607], ["Mo", "2c", 0, 0, 0.5]], "relaxed_in": "r²SCAN", "starting_structure": "a calculated one from the Alexandria database"}, "ground_state": {"method": "r²SCAN", "program": "our DFT code", "energy_above_hull_meV_per_atom": 44, "magnetic_order": "none"}, "run_times": {"this_property": ["Our DFT code, r²SCAN single point with Bader charges (6 atoms, 972 k-points): 1.8 min on 4 vCPUs (Intel Xeon)."]}}